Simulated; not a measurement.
{"formula": "La2MnCo3", "space_group": "Cmcm", "property": "magnetic ground state among collinear orders", "method": {"name": "r²SCAN", "program": "dft", "known_error": "On metals of V to Ni other than oxides and halides in our tests, it told rightly whether a magnet has a net moment or is an antiferromagnet in 82 of 96, made strong magnets' net moments 14% too large on average, and gave moments to 13 of 22 that have no magnetic order. Its competing phases and elements may have used any of our builds. Put on one zero, their energies agreed within 0.13 meV per atom in nine of ten, but about one magnetic run in fifty ended in another state."}, "notes": ["The moments are spins alone, and a site's is that within a sphere whose radius is about 0.4 of its atom's shortest bond.", "A label such as Co1 counts that element's sites, in the structure's order.", "r²SCAN puts the magnetic metals Cr, Fe and Co too low in energy beside many of their compounds, so one that has been made can seem unstable, most of all where that element is among its competing phases.", "Plain r²SCAN's moments in the antiferromagnetic metals that we tested were about right where the measured ones are large, but 1 to 2 μB too high where those are about 2 μB or less. Plain r²SCAN also gives moments, small or large, to many metals that have no magnetic order."], "caution": "Some of these results are doubtful; see the notes after them.", "values": {"magnetic_order": "antiferromagnetic", "kind_of_order_is_decided_in_this_method": true, "net_moment_μB_per_formula_unit": 0.0, "site_moments_μB": {"La": [0.13, -0.13], "Mn": [3.46, -3.46], "Co1": [1.33, -1.33], "Co2": [1.7, -1.7]}, "list_of_orders": [{"order": "the ground state's order (spins opposed in none of the Co–Co pairs at 2.52 Å, none of the Co–Mn pairs at 2.54 Å and 2/3 of the Co–Co pairs at 2.98 Å)", "energy_meV_per_magnetic_atom": -0.1}, {"order": "parallel spins", "energy_meV_per_magnetic_atom": 0}, {"order": "parallel spins on Mn and Co with the smaller Co opposed", "energy_meV_per_magnetic_atom": 22}]}, "structure": {"cell": {"a": 5.051, "b": 10.002, "c": 8.47}, "sites": [["La", "8f", 0, 0.3355, 0.0611], ["Mn", "4a", 0, 0, 0], ["Co", "4c", 0, 0.8383, 0.25], ["Co", "8g", 0.2362, 0.0822, 0.25]], "relaxed_in": "r²SCAN", "starting_structure": "a calculated one from the Alexandria database"}, "ground_state": {"method": "r²SCAN", "program": "dft", "energy_above_hull_meV_per_atom": 194}, "notes_on_the_results": {"notes": ["By their coarse meshes of k-points, the list's energies can be several meV off.", "The crystal's relaxation began in space group P6_3/mmc with 12 atoms in the primitive cell, and didn't keep that symmetry.", "Spins are parallel out to 2.72 Å, and opposed in all of the Co1–Co2 pairs at 2.89 Å.", "This is the lowest state found from 25 collinear starts. The list's distances and energies, per Mn or Co atom, are from rougher runs with fewer k-points, on the structure to which parallel spins first relaxed. With the two compared states relaxed and with the full k-points, this state lies 29 meV per Mn or Co atom below parallel spins. The list leaves out further states, from +24 up.", "This order ends lower than in the list, after a relaxation that strains the crystal by up to 8.6% and shifts atoms by up to 0.09 Å.", "Parallel spins gain 16.5 meV per Mn or Co atom by a distortion that changes the crystal's symmetry, to which an opposed order led, and the comparison allows for that."]}}